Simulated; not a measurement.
{"series": "2 F at the O vacancy of amorphous SiO₂ in a stack of monoclinic HfO₂(001) on amorphous SiO₂, by its depth at interface 1, monoclinic HfO₂(001) under amorphous SiO₂", "what_changes": "its depth, and with it the local bonds and strain, which differ from site to site", "about": "These values are gathered from the members' own records, and the series may have further members that aren't given here. A pair of members is compared in the methods that have both. The methods disagree on it if two put it in opposite orders, each by more than any stated margin, and it's otherwise too close to tell if one is within that margin. Signs are counted likewise. A percentage is null where the mean size is within the margin. Agreement between methods doesn't show that they're right.", "quantities": [{"quantity": "the binding energy against the free atoms or radicals, in eV, with the Fermi level at mid-gap in monoclinic HfO₂", "methods_and_checks": ["Plane-wave PAW DFT, with waves that fade out about a cutoff of 510 eV and end at 561, the one k-point (¼, ¼, ¼) and 0.01 eV of Gaussian smearing. The meta-GGA r²SCAN and the screened hybrid HSE06 each relaxed all the atoms, at a fixed lattice. The learned potential PET-MAD proposed the forms. Each defect is in its lowest held charge, and a group such as OH is whole unless a note says otherwise. A layer's band edges are calculated apart, in the same functional on a k-mesh, and lined up by the potential at its inner atoms. They are the bulk material's, and lack a thin layer's confinement, though a monolayer's are those of the lone sheet. A crystal's have r²SCAN's shift from spin–orbit coupling, which nothing else has, and a glass's lie in the tails of its bands. Against 10 measured activation energies of H₂'s reaction with dangling bonds and of the H's loss, with zero-point terms, HSE06 was 0.35 eV off on average (16% of their size). That missed our marks, but beat predicting no change between like cases. The others' mean misses were: HISS 0.36 eV (17%), r²SCAN 0.39 eV (18%). At the Si and Ge of a channel, its barriers counted from H₂ in the gas were on average 0.33 eV too low (21%), and its energies to free an H atom 0.48 eV too high (18%). Some of the measured barriers count from H₂ dissolved in the oxide, which could move that first error by 0.1 eV (6%) either way. Those are all in Si, SiGe, SiC or SiO₂, and no other material's, passivant's or step's energy was checked. r²SCAN's anharmonic X–H stretches were on average 2.6% from 12 measured ones, some of them on free surfaces. That failed our check, as it did no better between like cases than predicting no change. Against 10 measured levels of dangling bonds at Si and SiC under SiO₂, HSE06 was 0.58 eV off on average (28% of the gap). That failed our check, as it did no better between like cases than predicting no change. On Si its +1/0 levels were on average 0.31 eV too low (28%), and its 0/−1 levels 0.13 eV too high (12%). On SiC those of a C adatom over a second-layer C, which may not be the measured centre, were 2.01 eV too high (62%). Against 46 measured levels of main-group defects in bulk crystals, placed in the middle of such stacks' channels, HSE06 gave a value for 43, and was 0.13 eV off on average (7% of the gap). That missed our marks, but beat predicting no change between like cases. Against 24 measured levels of transition metals placed likewise, HSE06 was 0.18 eV off on average (13% of the gap). That passed our check. Against 9 measured levels in insulators, which are less surely assigned, HSE06 gave a value for 7, and was 0.54 eV off on average (8% of the insulator's calculated gap), mostly too low. That missed our marks, but beat predicting no change between like cases. Against 36 measured valence offsets at insulators, HSE06 was 0.73 eV off on average (36% of their size), mostly too low. That missed our marks, but beat predicting no change between like cases. HSE06's isotropic hyperfine couplings were a median of 22% from 9 measured ones. That missed our marks, but beat predicting no change between like cases. For monoclinic HfO₂(001) on amorphous SiO₂, the HSE06 barrier for holes from monoclinic HfO₂ into amorphous SiO₂, as a mean over its interfaces, is 0.44 eV (43%) under the median of 2 laboratories' measurements."], "members": [{"member": "at a depth of -0.2 Å (O227, which was bonded to two Hf and one Si)", "note": "At mid-gap HSE06 has the charge +2 when bare, and 0 with the passivant. Bare: In r²SCAN the search found a lower electronic state for charge −2, whose energy is given without a relaxation of its own. Bare: In HSE06's charge +2 every held start rebonded, so that the defect left the site at which it was made, or spread into the glass. A level to a charge that stayed includes that rearrangement, which needn't be undone when the carrier returns. Bare: In charge +2 the atoms ended in different forms in HSE06 and r²SCAN, so part of their difference is one of structure. With the passivant: In HSE06 these atoms have left their sites in the clean stack, by up to 2.1 Å: in charge 0, −1 and −2, Si152. The energies and levels of such a charge include that rearrangement.", "HSE06": 7.59, "HISS": 7.43, "r²SCAN": 9.35}, {"member": "at a depth of 0.6 Å (O266, which was bonded to one Hf and one Si)", "note": "At mid-gap HSE06 has the charge +2 when bare, and 0 with the passivant. Bare: In charge −1 the atoms ended in different forms in HSE06 and r²SCAN, so part of their difference is one of structure. With the passivant: In HSE06's charge +2 the stack's own anions have bonded to each other (O124–O255), which takes two holes. A level that makes such a bond may be the stack's own, and the search reaches it beside only some defects.", "HSE06": 8.32, "HISS": 8.2, "r²SCAN": 9.42}, {"member": "at a depth of 2.0 Å (O211, which was bonded to two Si)", "note": "At mid-gap HSE06 has the charge +2 when bare, and 0 with the passivant. Bare: In r²SCAN charge 0 lies 0.57 eV lower, by its relaxation alone, once the defect has moved to a site nearby, which isn't counted here.", "HSE06": 9.18, "HISS": 8.99, "r²SCAN": 10.1}, {"member": "at a depth of 6.2 Å (O257, which was bonded to two Si)", "note": "At mid-gap HSE06 has the charge +2 when bare, and 0 with the passivant. Bare: In HSE06 these atoms have left their sites in the clean stack, by up to 2.2 Å: in charge +2, O255. The energies and levels of such a charge include that rearrangement. Bare: In charge +2 the atoms ended in different forms in HSE06 and r²SCAN, so part of their difference is one of structure.", "HSE06": 9.06, "HISS": 8.94, "r²SCAN": 10.74}], "agreement": {"margin": 0.05, "all methods": {"on_each_member's_sign": {"agree": 4, "disagree": 0}, "on_each_pair's_order": {"agree": 5, "disagree": 1}}, "HISS against HSE06": {"on_each_member's_sign": {"agree": 4, "disagree": 0}, "on_each_pair's_order": {"agree": 5, "disagree": 0, "too_close_to_tell": 1}, "mean_difference": -0.148, "mean_absolute_difference_as_percent_of_the_mean_size": 1.7, "mean_absolute_difference_in_changes_between_members_as_percent_of_their_mean_size": 4.5}, "r²SCAN against HSE06": {"on_each_member's_sign": {"agree": 4, "disagree": 0}, "on_each_pair's_order": {"agree": 5, "disagree": 1}, "mean_difference": 1.36, "mean_absolute_difference_as_percent_of_the_mean_size": 16.0, "mean_absolute_difference_in_changes_between_members_as_percent_of_their_mean_size": 56.3}}}, {"quantity": "the energy that passivation takes up, in eV, with atoms exchanged with their elements and the Fermi level at mid-gap in monoclinic HfO₂", "methods_and_checks": ["Plane-wave PAW DFT, with waves that fade out about a cutoff of 510 eV and end at 561, the one k-point (¼, ¼, ¼) and 0.01 eV of Gaussian smearing. The meta-GGA r²SCAN and the screened hybrid HSE06 each relaxed all the atoms, at a fixed lattice. The learned potential PET-MAD proposed the forms. Each defect is in its lowest held charge, and a group such as OH is whole unless a note says otherwise. A layer's band edges are calculated apart, in the same functional on a k-mesh, and lined up by the potential at its inner atoms. They are the bulk material's, and lack a thin layer's confinement, though a monolayer's are those of the lone sheet. A crystal's have r²SCAN's shift from spin–orbit coupling, which nothing else has, and a glass's lie in the tails of its bands. Against 10 measured activation energies of H₂'s reaction with dangling bonds and of the H's loss, with zero-point terms, HSE06 was 0.35 eV off on average (16% of their size). That missed our marks, but beat predicting no change between like cases. The others' mean misses were: HISS 0.36 eV (17%), r²SCAN 0.39 eV (18%). At the Si and Ge of a channel, its barriers counted from H₂ in the gas were on average 0.33 eV too low (21%), and its energies to free an H atom 0.48 eV too high (18%). Some of the measured barriers count from H₂ dissolved in the oxide, which could move that first error by 0.1 eV (6%) either way. Those are all in Si, SiGe, SiC or SiO₂, and no other material's, passivant's or step's energy was checked. r²SCAN's anharmonic X–H stretches were on average 2.6% from 12 measured ones, some of them on free surfaces. That failed our check, as it did no better between like cases than predicting no change. Against 10 measured levels of dangling bonds at Si and SiC under SiO₂, HSE06 was 0.58 eV off on average (28% of the gap). That failed our check, as it did no better between like cases than predicting no change. On Si its +1/0 levels were on average 0.31 eV too low (28%), and its 0/−1 levels 0.13 eV too high (12%). On SiC those of a C adatom over a second-layer C, which may not be the measured centre, were 2.01 eV too high (62%). Against 46 measured levels of main-group defects in bulk crystals, placed in the middle of such stacks' channels, HSE06 gave a value for 43, and was 0.13 eV off on average (7% of the gap). That missed our marks, but beat predicting no change between like cases. Against 24 measured levels of transition metals placed likewise, HSE06 was 0.18 eV off on average (13% of the gap). That passed our check. Against 9 measured levels in insulators, which are less surely assigned, HSE06 gave a value for 7, and was 0.54 eV off on average (8% of the insulator's calculated gap), mostly too low. That missed our marks, but beat predicting no change between like cases. Against 36 measured valence offsets at insulators, HSE06 was 0.73 eV off on average (36% of their size), mostly too low. That missed our marks, but beat predicting no change between like cases. HSE06's isotropic hyperfine couplings were a median of 22% from 9 measured ones. That missed our marks, but beat predicting no change between like cases. For monoclinic HfO₂(001) on amorphous SiO₂, the HSE06 barrier for holes from monoclinic HfO₂ into amorphous SiO₂, as a mean over its interfaces, is 0.44 eV (43%) under the median of 2 laboratories' measurements."], "members": [{"member": "at a depth of -0.2 Å (O227, which was bonded to two Hf and one Si)", "note": "At mid-gap HSE06 has the charge +2 when bare, and 0 with the passivant. Bare: In r²SCAN the search found a lower electronic state for charge −2, whose energy is given without a relaxation of its own. Bare: In HSE06's charge +2 every held start rebonded, so that the defect left the site at which it was made, or spread into the glass. A level to a charge that stayed includes that rearrangement, which needn't be undone when the carrier returns. Bare: In charge +2 the atoms ended in different forms in HSE06 and r²SCAN, so part of their difference is one of structure. With the passivant: In HSE06 these atoms have left their sites in the clean stack, by up to 2.1 Å: in charge 0, −1 and −2, Si152. The energies and levels of such a charge include that rearrangement.", "HSE06": -6.04, "HISS": -6.13, "r²SCAN": -7.64}, {"member": "at a depth of 0.6 Å (O266, which was bonded to one Hf and one Si)", "note": "At mid-gap HSE06 has the charge +2 when bare, and 0 with the passivant. Bare: In charge −1 the atoms ended in different forms in HSE06 and r²SCAN, so part of their difference is one of structure. With the passivant: In HSE06's charge +2 the stack's own anions have bonded to each other (O124–O255), which takes two holes. A level that makes such a bond may be the stack's own, and the search reaches it beside only some defects.", "HSE06": -6.76, "HISS": -6.91, "r²SCAN": -7.71}, {"member": "at a depth of 2.0 Å (O211, which was bonded to two Si)", "note": "At mid-gap HSE06 has the charge +2 when bare, and 0 with the passivant. Bare: In r²SCAN charge 0 lies 0.57 eV lower, by its relaxation alone, once the defect has moved to a site nearby, which isn't counted here.", "HSE06": -7.62, "HISS": -7.69, "r²SCAN": -8.39}, {"member": "at a depth of 6.2 Å (O257, which was bonded to two Si)", "note": "At mid-gap HSE06 has the charge +2 when bare, and 0 with the passivant. Bare: In HSE06 these atoms have left their sites in the clean stack, by up to 2.2 Å: in charge +2, O255. The energies and levels of such a charge include that rearrangement. Bare: In charge +2 the atoms ended in different forms in HSE06 and r²SCAN, so part of their difference is one of structure.", "HSE06": -7.51, "HISS": -7.65, "r²SCAN": -9.03}], "agreement": {"margin": 0.05, "all methods": {"on_each_member's_sign": {"agree": 4, "disagree": 0}, "on_each_pair's_order": {"agree": 5, "disagree": 1}}, "HISS against HSE06": {"on_each_member's_sign": {"agree": 4, "disagree": 0}, "on_each_pair's_order": {"agree": 5, "disagree": 0, "too_close_to_tell": 1}, "mean_difference": -0.113, "mean_absolute_difference_as_percent_of_the_mean_size": 1.6, "mean_absolute_difference_in_changes_between_members_as_percent_of_their_mean_size": 5.3}, "r²SCAN against HSE06": {"on_each_member's_sign": {"agree": 4, "disagree": 0}, "on_each_pair's_order": {"agree": 5, "disagree": 1}, "mean_difference": -1.21, "mean_absolute_difference_as_percent_of_the_mean_size": 17.3, "mean_absolute_difference_in_changes_between_members_as_percent_of_their_mean_size": 55.7}}}, {"quantity": "the level 0/−1 with the passivant, in eV over the valence edge of monoclinic HfO₂", "methods_and_checks": ["Plane-wave PAW DFT, with waves that fade out about a cutoff of 510 eV and end at 561, the one k-point (¼, ¼, ¼) and 0.01 eV of Gaussian smearing. The meta-GGA r²SCAN and the screened hybrid HSE06 each relaxed all the atoms, at a fixed lattice. The learned potential PET-MAD proposed the forms. Each defect is in its lowest held charge, and a group such as OH is whole unless a note says otherwise. A layer's band edges are calculated apart, in the same functional on a k-mesh, and lined up by the potential at its inner atoms. They are the bulk material's, and lack a thin layer's confinement, though a monolayer's are those of the lone sheet. A crystal's have r²SCAN's shift from spin–orbit coupling, which nothing else has, and a glass's lie in the tails of its bands. Against 10 measured activation energies of H₂'s reaction with dangling bonds and of the H's loss, with zero-point terms, HSE06 was 0.35 eV off on average (16% of their size). That missed our marks, but beat predicting no change between like cases. The others' mean misses were: HISS 0.36 eV (17%), r²SCAN 0.39 eV (18%). At the Si and Ge of a channel, its barriers counted from H₂ in the gas were on average 0.33 eV too low (21%), and its energies to free an H atom 0.48 eV too high (18%). Some of the measured barriers count from H₂ dissolved in the oxide, which could move that first error by 0.1 eV (6%) either way. Those are all in Si, SiGe, SiC or SiO₂, and no other material's, passivant's or step's energy was checked. r²SCAN's anharmonic X–H stretches were on average 2.6% from 12 measured ones, some of them on free surfaces. That failed our check, as it did no better between like cases than predicting no change. Against 10 measured levels of dangling bonds at Si and SiC under SiO₂, HSE06 was 0.58 eV off on average (28% of the gap). That failed our check, as it did no better between like cases than predicting no change. On Si its +1/0 levels were on average 0.31 eV too low (28%), and its 0/−1 levels 0.13 eV too high (12%). On SiC those of a C adatom over a second-layer C, which may not be the measured centre, were 2.01 eV too high (62%). Against 46 measured levels of main-group defects in bulk crystals, placed in the middle of such stacks' channels, HSE06 gave a value for 43, and was 0.13 eV off on average (7% of the gap). That missed our marks, but beat predicting no change between like cases. Against 24 measured levels of transition metals placed likewise, HSE06 was 0.18 eV off on average (13% of the gap). That passed our check. Against 9 measured levels in insulators, which are less surely assigned, HSE06 gave a value for 7, and was 0.54 eV off on average (8% of the insulator's calculated gap), mostly too low. That missed our marks, but beat predicting no change between like cases. Against 36 measured valence offsets at insulators, HSE06 was 0.73 eV off on average (36% of their size), mostly too low. That missed our marks, but beat predicting no change between like cases. HSE06's isotropic hyperfine couplings were a median of 22% from 9 measured ones. That missed our marks, but beat predicting no change between like cases. For monoclinic HfO₂(001) on amorphous SiO₂, the HSE06 barrier for holes from monoclinic HfO₂ into amorphous SiO₂, as a mean over its interfaces, is 0.44 eV (43%) under the median of 2 laboratories' measurements."], "members": [{"member": "at a depth of -0.2 Å (O227, which was bonded to two Hf and one Si)", "note": "In HSE06 these two charges are never the lowest together. Bare: In r²SCAN the search found a lower electronic state for charge −2, whose energy is given without a relaxation of its own. Bare: In HSE06's charge +2 every held start rebonded, so that the defect left the site at which it was made, or spread into the glass. A level to a charge that stayed includes that rearrangement, which needn't be undone when the carrier returns. Bare: In charge +2 the atoms ended in different forms in HSE06 and r²SCAN, so part of their difference is one of structure. With the passivant: In HSE06 these atoms have left their sites in the clean stack, by up to 2.1 Å: in charge 0, −1 and −2, Si152. The energies and levels of such a charge include that rearrangement.", "HSE06": 5.47, "HISS": 6.12, "TASK": 5.29, "r²SCAN": 4.6}, {"member": "at a depth of 0.6 Å (O266, which was bonded to one Hf and one Si)", "note": "In HSE06 these two charges are never the lowest together. Bare: In charge −1 the atoms ended in different forms in HSE06 and r²SCAN, so part of their difference is one of structure. With the passivant: In HSE06's charge +2 the stack's own anions have bonded to each other (O124–O255), which takes two holes. A level that makes such a bond may be the stack's own, and the search reaches it beside only some defects.", "HSE06": 5.65, "HISS": 6.4, "TASK": 5.33, "r²SCAN": 4.81}], "agreement": {"margin": 0.05, "HISS against HSE06": {"on_each_member's_sign": {"agree": 2, "disagree": 0}, "on_each_pair's_order": {"agree": 1, "disagree": 0}, "mean_difference": 0.7, "mean_absolute_difference_as_percent_of_the_mean_size": 12.6, "mean_absolute_difference_in_changes_between_members_as_percent_of_their_mean_size": 55.6}, "TASK against HSE06": {"on_each_member's_sign": {"agree": 2, "disagree": 0}, "on_each_pair's_order": {"agree": 0, "disagree": 0, "too_close_to_tell": 1}, "mean_difference": -0.25, "mean_absolute_difference_as_percent_of_the_mean_size": 4.5, "mean_absolute_difference_in_changes_between_members_as_percent_of_their_mean_size": 77.8}, "r²SCAN against HSE06": {"on_each_member's_sign": {"agree": 2, "disagree": 0}, "on_each_pair's_order": {"agree": 1, "disagree": 0}, "mean_difference": -0.855, "mean_absolute_difference_as_percent_of_the_mean_size": 15.4, "mean_absolute_difference_in_changes_between_members_as_percent_of_their_mean_size": 16.7}}}, {"quantity": "the level 0/−2 with the passivant, in eV over the valence edge of monoclinic HfO₂", "methods_and_checks": ["Plane-wave PAW DFT, with waves that fade out about a cutoff of 510 eV and end at 561, the one k-point (¼, ¼, ¼) and 0.01 eV of Gaussian smearing. The meta-GGA r²SCAN and the screened hybrid HSE06 each relaxed all the atoms, at a fixed lattice. The learned potential PET-MAD proposed the forms. Each defect is in its lowest held charge, and a group such as OH is whole unless a note says otherwise. A layer's band edges are calculated apart, in the same functional on a k-mesh, and lined up by the potential at its inner atoms. They are the bulk material's, and lack a thin layer's confinement, though a monolayer's are those of the lone sheet. A crystal's have r²SCAN's shift from spin–orbit coupling, which nothing else has, and a glass's lie in the tails of its bands. Against 10 measured activation energies of H₂'s reaction with dangling bonds and of the H's loss, with zero-point terms, HSE06 was 0.35 eV off on average (16% of their size). That missed our marks, but beat predicting no change between like cases. The others' mean misses were: HISS 0.36 eV (17%), r²SCAN 0.39 eV (18%). At the Si and Ge of a channel, its barriers counted from H₂ in the gas were on average 0.33 eV too low (21%), and its energies to free an H atom 0.48 eV too high (18%). Some of the measured barriers count from H₂ dissolved in the oxide, which could move that first error by 0.1 eV (6%) either way. Those are all in Si, SiGe, SiC or SiO₂, and no other material's, passivant's or step's energy was checked. r²SCAN's anharmonic X–H stretches were on average 2.6% from 12 measured ones, some of them on free surfaces. That failed our check, as it did no better between like cases than predicting no change. Against 10 measured levels of dangling bonds at Si and SiC under SiO₂, HSE06 was 0.58 eV off on average (28% of the gap). That failed our check, as it did no better between like cases than predicting no change. On Si its +1/0 levels were on average 0.31 eV too low (28%), and its 0/−1 levels 0.13 eV too high (12%). On SiC those of a C adatom over a second-layer C, which may not be the measured centre, were 2.01 eV too high (62%). Against 46 measured levels of main-group defects in bulk crystals, placed in the middle of such stacks' channels, HSE06 gave a value for 43, and was 0.13 eV off on average (7% of the gap). That missed our marks, but beat predicting no change between like cases. Against 24 measured levels of transition metals placed likewise, HSE06 was 0.18 eV off on average (13% of the gap). That passed our check. Against 9 measured levels in insulators, which are less surely assigned, HSE06 gave a value for 7, and was 0.54 eV off on average (8% of the insulator's calculated gap), mostly too low. That missed our marks, but beat predicting no change between like cases. Against 36 measured valence offsets at insulators, HSE06 was 0.73 eV off on average (36% of their size), mostly too low. That missed our marks, but beat predicting no change between like cases. HSE06's isotropic hyperfine couplings were a median of 22% from 9 measured ones. That missed our marks, but beat predicting no change between like cases. For monoclinic HfO₂(001) on amorphous SiO₂, the HSE06 barrier for holes from monoclinic HfO₂ into amorphous SiO₂, as a mean over its interfaces, is 0.44 eV (43%) under the median of 2 laboratories' measurements."], "members": [{"member": "at a depth of -0.2 Å (O227, which was bonded to two Hf and one Si)", "note": "Bare: In r²SCAN the search found a lower electronic state for charge −2, whose energy is given without a relaxation of its own. Bare: In HSE06's charge +2 every held start rebonded, so that the defect left the site at which it was made, or spread into the glass. A level to a charge that stayed includes that rearrangement, which needn't be undone when the carrier returns. Bare: In charge +2 the atoms ended in different forms in HSE06 and r²SCAN, so part of their difference is one of structure. With the passivant: In HSE06 these atoms have left their sites in the clean stack, by up to 2.1 Å: in charge 0, −1 and −2, Si152. The energies and levels of such a charge include that rearrangement.", "HSE06": 5.3, "HISS": 6.03, "TASK": 5.2, "r²SCAN": 4.5}, {"member": "at a depth of 0.6 Å (O266, which was bonded to one Hf and one Si)", "note": "Bare: In charge −1 the atoms ended in different forms in HSE06 and r²SCAN, so part of their difference is one of structure. With the passivant: In HSE06's charge +2 the stack's own anions have bonded to each other (O124–O255), which takes two holes. A level that makes such a bond may be the stack's own, and the search reaches it beside only some defects.", "HSE06": 5.3, "HISS": 6.05, "TASK": 4.91, "r²SCAN": 4.53}], "agreement": {"margin": 0.05, "HISS against HSE06": {"on_each_member's_sign": {"agree": 2, "disagree": 0}, "on_each_pair's_order": {"agree": 0, "disagree": 0, "too_close_to_tell": 1}, "mean_difference": 0.74, "mean_absolute_difference_as_percent_of_the_mean_size": 14.0, "mean_absolute_difference_in_changes_between_members_as_percent_of_their_mean_size": null}, "TASK against HSE06": {"on_each_member's_sign": {"agree": 2, "disagree": 0}, "on_each_pair's_order": {"agree": 0, "disagree": 0, "too_close_to_tell": 1}, "mean_difference": -0.245, "mean_absolute_difference_as_percent_of_the_mean_size": 4.6, "mean_absolute_difference_in_changes_between_members_as_percent_of_their_mean_size": null}, "r²SCAN against HSE06": {"on_each_member's_sign": {"agree": 2, "disagree": 0}, "on_each_pair's_order": {"agree": 0, "disagree": 0, "too_close_to_tell": 1}, "mean_difference": -0.785, "mean_absolute_difference_as_percent_of_the_mean_size": 14.8, "mean_absolute_difference_in_changes_between_members_as_percent_of_their_mean_size": null}}}, {"quantity": "the level −1/−2 with the passivant, in eV over the valence edge of monoclinic HfO₂", "methods_and_checks": ["Plane-wave PAW DFT, with waves that fade out about a cutoff of 510 eV and end at 561, the one k-point (¼, ¼, ¼) and 0.01 eV of Gaussian smearing. The meta-GGA r²SCAN and the screened hybrid HSE06 each relaxed all the atoms, at a fixed lattice. The learned potential PET-MAD proposed the forms. Each defect is in its lowest held charge, and a group such as OH is whole unless a note says otherwise. A layer's band edges are calculated apart, in the same functional on a k-mesh, and lined up by the potential at its inner atoms. They are the bulk material's, and lack a thin layer's confinement, though a monolayer's are those of the lone sheet. A crystal's have r²SCAN's shift from spin–orbit coupling, which nothing else has, and a glass's lie in the tails of its bands. Against 10 measured activation energies of H₂'s reaction with dangling bonds and of the H's loss, with zero-point terms, HSE06 was 0.35 eV off on average (16% of their size). That missed our marks, but beat predicting no change between like cases. The others' mean misses were: HISS 0.36 eV (17%), r²SCAN 0.39 eV (18%). At the Si and Ge of a channel, its barriers counted from H₂ in the gas were on average 0.33 eV too low (21%), and its energies to free an H atom 0.48 eV too high (18%). Some of the measured barriers count from H₂ dissolved in the oxide, which could move that first error by 0.1 eV (6%) either way. Those are all in Si, SiGe, SiC or SiO₂, and no other material's, passivant's or step's energy was checked. r²SCAN's anharmonic X–H stretches were on average 2.6% from 12 measured ones, some of them on free surfaces. That failed our check, as it did no better between like cases than predicting no change. Against 10 measured levels of dangling bonds at Si and SiC under SiO₂, HSE06 was 0.58 eV off on average (28% of the gap). That failed our check, as it did no better between like cases than predicting no change. On Si its +1/0 levels were on average 0.31 eV too low (28%), and its 0/−1 levels 0.13 eV too high (12%). On SiC those of a C adatom over a second-layer C, which may not be the measured centre, were 2.01 eV too high (62%). Against 46 measured levels of main-group defects in bulk crystals, placed in the middle of such stacks' channels, HSE06 gave a value for 43, and was 0.13 eV off on average (7% of the gap). That missed our marks, but beat predicting no change between like cases. Against 24 measured levels of transition metals placed likewise, HSE06 was 0.18 eV off on average (13% of the gap). That passed our check. Against 9 measured levels in insulators, which are less surely assigned, HSE06 gave a value for 7, and was 0.54 eV off on average (8% of the insulator's calculated gap), mostly too low. That missed our marks, but beat predicting no change between like cases. Against 36 measured valence offsets at insulators, HSE06 was 0.73 eV off on average (36% of their size), mostly too low. That missed our marks, but beat predicting no change between like cases. HSE06's isotropic hyperfine couplings were a median of 22% from 9 measured ones. That missed our marks, but beat predicting no change between like cases. For monoclinic HfO₂(001) on amorphous SiO₂, the HSE06 barrier for holes from monoclinic HfO₂ into amorphous SiO₂, as a mean over its interfaces, is 0.44 eV (43%) under the median of 2 laboratories' measurements."], "members": [{"member": "at a depth of -0.2 Å (O227, which was bonded to two Hf and one Si)", "note": "In HSE06 these two charges are never the lowest together. Bare: In r²SCAN the search found a lower electronic state for charge −2, whose energy is given without a relaxation of its own. Bare: In HSE06's charge +2 every held start rebonded, so that the defect left the site at which it was made, or spread into the glass. A level to a charge that stayed includes that rearrangement, which needn't be undone when the carrier returns. Bare: In charge +2 the atoms ended in different forms in HSE06 and r²SCAN, so part of their difference is one of structure. With the passivant: In HSE06 these atoms have left their sites in the clean stack, by up to 2.1 Å: in charge 0, −1 and −2, Si152. The energies and levels of such a charge include that rearrangement.", "HSE06": 5.13, "HISS": 5.94, "TASK": 5.1, "r²SCAN": 4.4}, {"member": "at a depth of 0.6 Å (O266, which was bonded to one Hf and one Si)", "note": "In HSE06 these two charges are never the lowest together. Bare: In charge −1 the atoms ended in different forms in HSE06 and r²SCAN, so part of their difference is one of structure. With the passivant: In HSE06's charge +2 the stack's own anions have bonded to each other (O124–O255), which takes two holes. A level that makes such a bond may be the stack's own, and the search reaches it beside only some defects.", "HSE06": 4.96, "HISS": 5.7, "TASK": 4.5, "r²SCAN": 4.26}], "agreement": {"margin": 0.05, "HISS against HSE06": {"on_each_member's_sign": {"agree": 2, "disagree": 0}, "on_each_pair's_order": {"agree": 1, "disagree": 0}, "mean_difference": 0.775, "mean_absolute_difference_as_percent_of_the_mean_size": 15.4, "mean_absolute_difference_in_changes_between_members_as_percent_of_their_mean_size": 41.2}, "TASK against HSE06": {"on_each_member's_sign": {"agree": 2, "disagree": 0}, "on_each_pair's_order": {"agree": 1, "disagree": 0}, "mean_difference": -0.245, "mean_absolute_difference_as_percent_of_the_mean_size": 4.9, "mean_absolute_difference_in_changes_between_members_as_percent_of_their_mean_size": 252.9}, "r²SCAN against HSE06": {"on_each_member's_sign": {"agree": 2, "disagree": 0}, "on_each_pair's_order": {"agree": 1, "disagree": 0}, "mean_difference": -0.715, "mean_absolute_difference_as_percent_of_the_mean_size": 14.2, "mean_absolute_difference_in_changes_between_members_as_percent_of_their_mean_size": 17.6}}}]}